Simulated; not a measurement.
{"formula": "KBiMgF6", "space_group": "P-31c", "property": "relaxed structure and formation energy", "method": {"name": "r²SCAN", "program": "dft", "known_error": "On oxides and halides in our tests, it missed measured formation enthalpies by 0.07 eV per atom and volumes by 1% on average. Its competing phases and elements may have used any of our builds. Put on one zero, their energies agreed within 0.13 meV per atom in nine of ten, but about one magnetic run in fifty ended in another state."}, "notes": ["A learned potential took the relaxation's first steps, and DFT finished it. No distortion of lower symmetry was looked for, except any that an order of spins or orbitals brings, so the crystal may be unstable against one.", "The values with spin–orbit coupling rest on a further run, with no atom moved. All the others leave it out. In our tests on four compounds of Pb, formation energies lay 0.12 eV per atom below measured enthalpies on average without the coupling, and 0.03 below with it.", "The hull is built from a list of measured and predicted phases of these elements, in the same method. Most of those were relaxed by a learned potential and then loosely by DFT, which in a few left the potential's cell as it was.", "Without spin–orbit coupling, which lowers free atoms of Tl, Pb, Bi and Po, the cohesive energy is too high.", "The formation energy is relative to bcc K, rhombohedral Bi, hcp Mg and F₂ molecules.", "Our list of phases has no other structure of this formula, so none was compared.", "Without spin–orbit coupling, the gap in r²SCAN of a compound of Pb, Bi or Po can be far wider than the real one, as it is in PbTe and Bi₂Te₃.", "With spin–orbit coupling a gap in r²SCAN is usually too narrow, so it needn't be nearer the real one than the gap without."], "structure": {"cell": {"a": 5.787, "c": 10.696}, "sites": [["K", "2b", 0, 0, 0], ["Bi", "2c", "1/3", "2/3", 0.25], ["Mg", "2d", "2/3", "1/3", 0.25], ["F", "12i", 0.0348, 0.3903, 0.6466]], "relaxed_in": "r²SCAN", "before_relaxation": {"source": "a calculated one from the Alexandria database", "space_group": "P-31c", "cell": {"a": 5.859, "c": 10.847}, "sites": [["K", "2b", 0, 0, 0], ["Bi", "2c", "1/3", "2/3", 0.25], ["Mg", "2d", "2/3", "1/3", 0.25], ["F", "12i", 0.0325, 0.3906, 0.6466]]}}, "values": {"formation_energy_eV_per_atom": -3.053, "energy_above_hull_meV_per_atom": 101, "cohesive_energy_eV_per_atom": 4.18, "band_gap_eV": 5.02, "gap_is_direct": false, "least_direct_gap_eV": 5.26, "density_g_per_cm3": 4.14, "volume_Å3_per_atom": 17.23, "magnetic_order": "none", "formation_energy_with_spin_orbit_eV_per_atom": -2.987, "band_gap_with_spin_orbit_eV": 4.42, "least_direct_gap_with_spin_orbit_eV": 4.59, "dimensions_of_bonding": 3, "is_polar": false, "nearest_neighbours_Å": {"Mg–F": 2.0, "Bi–F": 2.27, "K–F": 2.67}, "neighbours": {"K": "6 F at 2.67 Å [KF₆ octahedron]", "Bi": "6 F at 2.27 Å [BiF₆ octahedron, angles 71 to 98°]", "Mg": "6 F at 2.00 Å [MgF₆ octahedron, angles 83 to 92°]", "F": "1 Mg at 2.00 Å, 1 Bi at 2.27 Å and 1 K at 2.67 Å"}, "shortest_distances_of_other_pairs_Å": {"Bi–Mg": 3.34}, "lowest_mixture_of_other_formulas": [{"formula": "KBi4F13", "space_group": "I-4", "share_of_atoms": 0.5, "formation_energy_eV_per_atom": -2.687, "structure_is_by_analogy": true}, {"formula": "KMgF3", "space_group": "Pm-3m", "share_of_atoms": 0.417, "formation_energy_eV_per_atom": -3.577, "structure_is_from": "the Materials Project"}, {"formula": "MgF2", "space_group": "P4_2/mnm", "share_of_atoms": 0.083, "formation_energy_eV_per_atom": -3.835, "structure_is_from": "the Materials Project"}], "energy_above_that_mixture_meV_per_atom": 101}, "notes_on_the_results": {"notes": ["Through its 6 F, Bi shares edges with 3 Mg. Through its 6 F, Mg shares edges with 3 Bi. That count leaves out K.", "No moments survive from a start with parallel spins.", "The band gap is indirect, from a point near k = (0.32, 0.32, 0.22) to Γ. The least direct gap lies at Γ. Here k is in the reciprocal axes of the conventional cell."]}, "run_times": {"relaxation_and_ground_state": ["The learned potential PET-MAD, first guess at the structure, which DFT may not use (18 atoms): 18 s on 4 vCPUs (AMD EPYC).", "r²SCAN single point, 3 runs (18 atoms): from 11 s (32 k-points) to 19 s (48 k-points, spin-polarised) on 4 vCPUs (Intel Xeon), summing to 47 s.", "r²SCAN relaxation (18 atoms, 48 k-points, 7 steps): 13 s on 16 vCPUs (Intel Xeon).", "r²SCAN single point with band energies (18 atoms, 48 k-points, bands at 39 k-points): 8 s on 16 vCPUs (Intel Xeon).", "r²SCAN single point with band energies, 2 runs (18 atoms, 48 k-points): 14 s (bands at 12 k-points) and 16 s (bands at 22 k-points) on 4 vCPUs (Intel Xeon).", "r²SCAN+SOC single point with band energies, 2 runs (18 atoms, 32 k-points): 12 s (bands at 11 k-points) and 13 s (with a search for the band edges over many further k-points) on 16 vCPUs (Intel Xeon).", "Together these used 19 vCPU-minutes."]}}